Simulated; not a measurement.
{"formula": "Ba2TaN3", "space_group": "Cmcm", "property": "spin–orbit splittings at the band edges", "method": {"name": "r²SCAN with spin–orbit coupling", "program": "dft", "known_error": "In our tests on 11 semiconductors with no atom heavier than tellurium, r²SCAN's split-off energies were typically 5% under the measured ones (in Carrier and Wei, arXiv:cond-mat/0403409), while its gaps are usually too narrow, and its spin splittings have had only one test against measurement (Sakano et al., arXiv:1205.3005)."}, "notes": ["The bands, and so the gap, were made self-consistent with spin–orbit coupling, with no atom moved.", "The crystal has an inversion, which with time reversal keeps every level twofold, so no band's spins are split.", "Coordinates of k are in the reciprocal axes of the conventional cell.", "The remaining notes are on the crystal's structure and ground state.", "One of its competing phases is an azide, and r²SCAN makes azides too stable beside N₂. So an azide can seem stable though the real one would release energy by giving off N₂.", "The gap in r²SCAN is typically 20 to 30% too narrow, by our tests."], "structure": {"cell": {"a": 12.112, "b": 6.783, "c": 6.166}, "sites": [["Ba", "8g", 0.154, 0.2842, 0.25], ["Ta", "4c", 0, 0.8219, 0.25], ["N", "4a", 0, 0, 0], ["N", "8g", 0.1348, 0.672, 0.25]], "relaxed_in": "r²SCAN", "starting_structure": "a guess, made by putting other elements into another crystal's structure, and relaxing or resizing it with learned potentials"}, "values": {"r²SCAN_gap_without_the_coupling_eV": 1.73, "r²SCAN_gap_with_the_coupling_eV": 1.73, "valence_top_at": "near k = (0, 0.22, 0.11)", "conduction_bottom_at": "Γ", "valence_spin_splitting_meV": 0, "valence_spin_splitting_coefficient_α_eV_Å": 0, "conduction_spin_splitting_meV": 0, "conduction_spin_splitting_coefficient_α_eV_Å": 0}, "ground_state": {"method": "r²SCAN", "program": "dft", "energy_above_hull_meV_per_atom": 35, "magnetic_order": "none"}, "notes_on_the_results": {"notes": ["Without the coupling, neither edge is a threefold level that lies clear of the other bands, so no split-off energy is given.", "The remaining notes are on the crystal's structure and ground state.", "The crystal lies 35 meV per atom above another structure of this formula, one from the Materials Project in space group C2/c."]}, "run_times": {"this_property": ["r²SCAN+SOC single point with band energies (12 atoms, 36 k-points, with a search for the band edges over many further k-points): 16 s on 16 vCPUs (AMD EPYC)."]}}